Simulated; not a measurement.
{"formula": "Ca4Ta6O19", "space_group": "I23", "property": "dielectric response", "method": {"name": "r²SCAN perturbation theory, at 0 K", "program": "dft", "known_error": "In our tests against measurements, in r²SCAN, electronic permittivities under 5, in transition metals' compounds, were typically 10% off (4 crystals), and static ones from 20 to 40 were 16% off (20, mostly measured at room temperature)."}, "notes": ["The indices and the reflectance, at normal incidence, hold well below the gap and above the vibrations, and the polarisability is by Clausius and Mossotti's relation.", "Tensors have x along a and y in the plane of a and b, and a Born tensor is that of the atom at its site's listed position, with a row for each direction of the field. An element's sites are numbered in the structure's order.", "The listed frequencies are harmonic, at Γ and transverse, with each degenerate set given once. Stability away from Γ wasn't calculated.", "The static permittivity is for a cell that keeps its shape, so it leaves out any part from a piezoelectric strain.", "The values leave out spin–orbit coupling.", "The remaining notes are on the crystal's structure and ground state.", "In a wide-gap oxide of Ti, V, Nb, Ta, Mo or W, the gap in r²SCAN is typically 0 to 15% below the measured edge of absorption, by our tests."], "values": {"static_permittivity": 36.9, "electronic_permittivity": 4.09, "ionic_permittivity": 32.8, "refractive_index": 2.02, "principal_refractive_indices": [2.023, 2.023, 2.023], "birefringence": 0.0, "reflectance_below_the_gap": 0.115, "electronic_polarisability_Å3_per_formula_unit": 48.1, "static_permittivity_tensor": [[36.9, 0, 0], [0, 36.9, 0], [0, 0, 36.9]], "electronic_permittivity_tensor": [[4.09, 0, 0], [0, 4.09, 0], [0, 0, 4.09]], "born_charges_e": [{"site": "Ca", "mean": 2.58, "tensor": [[2.58, -0.14, -0.01], [-0.01, 2.58, -0.14], [-0.14, -0.01, 2.58]]}, {"site": "Ta", "mean": 6.56, "tensor": [[7.47, 0, 0], [0, 4.9, 0.07], [0, 0.48, 7.33]]}, {"site": "O1", "mean": -2.32}, {"site": "O2", "mean": -2.39, "tensor": [[-2.12, 0, 0], [0, -1.44, 0.02], [0, -0.23, -3.59]]}, {"site": "O3", "mean": -2.75, "tensor": [[-1.24, 0.24, 0.12], [0.16, -4.56, 1.41], [0.23, 1.02, -2.46]]}], "infrared_active_frequencies_cm-1": [30, 67, 114, 122, 138, 149, 159, 204, 219, 268, 296, 368, 390, 411, 444, 466, 471, 547, 567, 591, 607, 817], "permittivity_that_each_adds": [0.11, 7.25, 0.0, 2.13, 7.92, 3.71, 0.06, 0.01, 2.43, 4.35, 0.73, 0.84, 0.07, 1.62, 0.08, 1.06, 0.13, 0.03, 0.0, 0.0, 0.32, 0.0], "other_optical_frequencies_cm-1": [133, 158, 168, 235, 289, 368, 432, 460, 557, 601, 649, 826], "highest_polar_longitudinal_frequency_cm-1": 818}, "structure": {"cell": {"a": 9.258}, "sites": [["Ca", "8c", 0.1408, 0.1408, 0.1408], ["Ta", "12e", 0.167, 0.5, 0], ["O", "2a", 0, 0, 0], ["O", "12d", 0.3621, 0, 0], ["O", "24f", 0.0239, 0.2866, 0.3278]], "relaxed_in": "r²SCAN", "starting_structure": "a calculated one from the Alexandria database"}, "ground_state": {"method": "r²SCAN", "program": "dft", "energy_above_hull_meV_per_atom": 117, "magnetic_order": "none"}, "notes_on_the_results": {"notes": ["Of the 32.8 that the ions add to the mean permittivity, 7.92 comes from the vibration at 138 cm⁻¹ (kinetic energy 40% Ta, 31% Ca and 29% O), 7.25 from that at 67 cm⁻¹ (69% Ta and 21% Ca) and 4.35 from that at 268 cm⁻¹ (78% O and 20% Ta). The lowest vibration that adds 0.1 or more is at 30 cm⁻¹ (95% Ta), and adds 0.11. The polar vibrations' mean frequency, weighted by what each adds and taken over inverse squares, is 112 cm⁻¹.", "The lowest optical vibration's kinetic energy is 95% Ta, and the highest one's 99% O."]}, "run_times": {"this_property": ["r²SCAN DFPT Γ-point phonons, permittivity and Born charges with their ground state (29 atoms, 3×3×3 k-mesh, further k-points of its own for the field's response): 67 s on 16 vCPUs (AMD EPYC)."]}}